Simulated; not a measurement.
{"material": "amorphous SiO₂/largely crystalline HfO₂ with an oxide layer of 75% Ta and 25% Zr", "family": "dipole layers between amorphous silica and largely crystalline hafnia", "design": {"dopant": "Zr", "codopant": "Ta", "share": 75}, "added_cations_1e14_per_cm2": {"Ta": 5.44, "Zr": 1.81}, "method": "Learned potentials made this structure. NEP89 quenched the two films, and PET-MAD relaxed them, and then, with every mass set to 25 u, melted the middle of the stack at 5000 K, held it at 3200 K for 4.5 ps, cooled it to 1400 K in 9 ps and then to 100 K, and relaxed it. r²SCAN at 500 eV (PAW, Γ point, dipole correction) then relaxed it for up to 12 steps, towards 0.12 eV/Å. Atoms tagged 0 stayed where the potentials put them, and those tagged 2 moved as one body. The undoped stacks' and crystalline oxides' values were calculated beforehand in the DFT code, with the same PAW files. A threshold shift is the vacuum step of a blank, which is the same stack with a layer of HfO₂, less this stack's.", "check_against_measurements": "This method missed its check: for six elements, differences between mean shifts were 0.32 V off, where 0.25 was allowed and predicting no change gives 0.44. That supports a large change's direction, and not its size. The other quantities are unchecked. No measured shift was compared for Zr.", "limits": "There is no silicon channel, gate metal or fixed charge, and the layer was put at the interface by hand. The potentials have no explicit long-range electrostatics. PET-MAD's energies favour large dipoles more than r²SCAN's do, so it probably exaggerates differences between layers. The slab's free faces can set its gap. The melt's height is fixed by an assumed volume for each oxide, which the added thickness mostly repeats.", "note": "This is one small glass. Its step scatters from glass to glass by 0.6 to 1.2 V, depending on the layer, so only the mean of many is a prediction. A state's shares are as the DFT code divides it among the atoms, and another division would give other shares.", "zero_of_the_shifts": "The blank only adds HfO₂ to HfO₂, which should shift nothing, yet its vacuum step lies 0.26 ± 0.05 V from that of the stack with no layer, for an unknown cause. So the zero of these shifts is unsure by about that much, and those from the blank were mostly more negative than the measured ones. This layer's mean shift is negative from the blank and positive from the stack with no layer, so the calculation doesn't show which way it moves a threshold.", "threshold_shift_of_all_cells_V": {"mean": -0.092, "standard_error": 0.071, "cells": 126, "mean_from_the_stack_with_no_layer": 0.18}, "r2SCAN": {"vacuum_step_hafnia_less_silica_eV": -1.149, "slab_gap_eV": 4.117, "highest_filled_state_shares": {"O": 0.95, "Si": 0.01, "Hf": 0.02, "Ta": 0.02, "Zr": 0.0}, "lowest_empty_state_shares": {"O": 0.35, "Si": 0.0, "Hf": 0.11, "Ta": 0.53, "Zr": 0.01}, "threshold_shift_V": 0.004, "largest_force_left_eV_per_angstrom": 0.116, "dopants": {"Ta": {"effective_coordination_number": 4.99, "oxygen_bond_angstrom": 1.924, "share_of_its_oxygens_on_Si": 0.27, "share_of_its_oxygens_on_Hf": 0.42}, "Zr": {"effective_coordination_number": 4.16, "oxygen_bond_angstrom": 1.988, "share_of_its_oxygens_on_Si": 0.56, "share_of_its_oxygens_on_Hf": 0.11}}, "Si_O_Si_bridges": 42, "oxygens_on_one_Si": 12, "O_O_bonds": 0}, "structure_from_the_learned_potentials": {"cell_angstrom": [10.5, 10.5, 30.0], "elements": "O O O O O O O O O Si O O Si Si O Si Si Si O O O O O O O Si O O O O O Si O O O O O O O O O O Si Si Si O Si O O O Si O O O Si Si O O Si Si Si O Si O Si Si O O Si O Si Si O Hf O O Hf Hf Hf O O Hf Hf O O O O Hf O O O O Hf Hf Hf Hf Hf O O O O Hf Hf O O O Hf O Hf O O O Hf Hf O O Hf O O Hf O Hf O O O Hf Hf O O O O O O Hf O O O O O O O O O O O O Ta O O O O Zr O Ta O O Ta O O O O O Zr O Ta O O O Ta O Ta", "tags": "011011101101010001010010001001110010000111001101111111010001000001001111211122121221111211221111112221122222122211212222221212211111221222121111111111111111111111111111111", "positions_angstrom": [[2.528, 2.356, 7.989], [2.146, 7.808, 11.354], [9.549, 0.976, 10.436], [9.384, 2.866, 5.716], [3.087, 10.156, 11.935], [8.472, 6.559, 11.982], [6.01, 7.202, 15.922], [5.701, 1.542, 8.374], [4.73, 1.592, 10.718], [2.341, 8.53, 9.832], [9.777, 0.232, 5.986], [7.717, 8.66, 13.29], [1.121, 2.605, 8.763], [0.749, 9.505, 15.112], [4.651, 5.591, 5.446], [5.046, 5.304, 8.601], [5.757, 1.38, 6.761], [9.947, 9.934, 9.971], [10.267, 6.33, 7.802], [7.273, 2.345, 10.156], [6.161, 8.542, 8.104], [0.676, 4.146, 8.606], [7.18, 4.798, 17.019], [8.3, 8.687, 6.434], [2.06, 7.514, 8.587], [2.782, 2.344, 6.37], [0.297, 5.232, 17.217], [6.246, 7.569, 5.661], [6.214, 5.723, 7.569], [9.147, 8.922, 10.967], [1.1, 9.632, 9.911], [7.935, 8.13, 11.781], [2.756, 3.814, 5.682], [6.211, 10.37, 6.287], [7.875, 1.095, 12.345], [10.495, 1.789, 7.922], [9.468, 9.701, 8.44], [2.093, 6.323, 6.277], [4.251, 1.66, 6.148], [3.96, 8.902, 9.696], [1.326, 2.283, 10.32], [6.563, 8.273, 10.773], [6.706, 8.83, 6.607], [8.045, 3.649, 6.303], [5.796, 4.646, 12.857], [2.908, 2.264, 12.405], [3.29, 5.213, 6.265], [6.408, 5.531, 14.046], [0.392, 2.366, 12.883], [4.938, 6.576, 9.584], [3.928, 1.073, 12.041], [5.332, 3.938, 9.435], [5.837, 3.125, 13.352], [8.882, 3.534, 11.758], [1.117, 7.121, 7.316], [8.488, 1.997, 11.14], [1.428, 1.684, 5.722], [7.371, 4.934, 5.474], [9.78, 4.975, 8.568], [1.512, 2.871, 11.838], [6.162, 5.963, 5.963], [6.855, 2.518, 6.326], [9.676, 9.382, 6.87], [8.59, 4.231, 7.742], [10.389, 1.69, 6.29], [5.454, 8.134, 9.546], [3.717, 4.89, 7.795], [0.492, 8.458, 6.624], [2.449, 8.884, 12.695], [9.034, 5.313, 9.932], [5.714, 2.393, 9.715], [8.285, 5.07, 11.331], [3.562, 9.138, 24.554], [3.554, 4.079, 18.656], [0.157, 0.338, 20.883], [4.867, 5.772, 18.596], [1.812, 2.738, 24.123], [1.813, 7.987, 24.121], [1.766, 1.796, 16.968], [7.064, 6.697, 24.49], [3.476, 2.843, 20.288], [3.562, 5.323, 23.023], [5.313, 7.986, 24.122], [1.351, 2.947, 18.652], [3.172, 7.758, 13.574], [7.134, 2.807, 20.559], [1.835, 0.437, 18.734], [0.066, 0.073, 23.023], [8.956, 8.323, 18.923], [0.067, 2.962, 20.701], [0.06, 3.888, 24.547], [5.311, 9.453, 22.734], [1.773, 1.742, 20.423], [5.349, 1.714, 20.341], [5.32, 6.864, 20.422], [0.064, 9.45, 19.366], [7.22, 4.24, 19.024], [6.955, 5.518, 20.696], [0.063, 6.699, 24.49], [3.564, 1.448, 24.496], [1.813, 4.202, 22.732], [7.194, 9.542, 19.1], [3.508, 9.608, 19.086], [8.815, 9.457, 22.73], [1.815, 1.475, 22.542], [8.816, 6.728, 22.536], [8.812, 2.736, 24.116], [0.064, 9.14, 24.548], [8.841, 1.72, 20.402], [7.06, 3.886, 24.543], [5.309, 1.474, 22.536], [7.064, 1.447, 24.487], [8.812, 7.002, 20.455], [1.924, 6.91, 20.448], [5.312, 6.725, 22.538], [5.444, 3.21, 18.839], [5.311, 2.736, 24.117], [8.812, 4.205, 22.728], [8.818, 1.477, 22.534], [0.062, 5.322, 23.021], [1.815, 6.724, 22.538], [7.063, 0.07, 23.021], [0.076, 5.557, 20.857], [3.563, 3.889, 24.549], [5.3, 0.217, 18.97], [7.062, 5.322, 23.021], [3.563, 0.071, 23.027], [0.091, 8.078, 20.833], [7.084, 8.099, 20.66], [6.666, 0.012, 14.933], [3.642, 5.66, 20.95], [3.46, 0.363, 20.844], [1.816, 9.451, 22.73], [8.814, 7.989, 24.118], [7.094, 0.336, 20.837], [3.562, 6.697, 24.493], [0.063, 1.447, 24.493], [5.31, 4.203, 22.727], [3.665, 8.142, 20.464], [7.063, 9.138, 24.547], [8.056, 2.311, 14.773], [5.637, 8.084, 18.703], [1.869, 5.336, 19.16], [1.718, 8.336, 18.913], [1.541, 5.456, 14.419], [0.402, 2.679, 15.934], [6.692, 1.44, 13.748], [7.446, 9.431, 17.071], [9.655, 9.896, 15.191], [8.963, 3.148, 18.81], [4.985, 0.725, 13.173], [2.573, 5.945, 12.714], [3.122, 6.128, 16.721], [4.715, 7.265, 17.191], [8.572, 7.329, 15.703], [3.332, 2.968, 17.016], [0.029, 4.411, 19.224], [6.692, 4.845, 11.514], [8.936, 0.32, 18.974], [3.77, 8.85, 17.17], [9.066, 4.922, 14.661], [1.14, 9.366, 13.526], [9.802, 3.097, 14.402], [1.568, 4.497, 11.768], [7.936, 9.122, 15.32], [8.929, 5.572, 19.027], [0.89, 8.021, 15.835], [4.289, 5.13, 12.565], [7.592, 5.751, 15.493], [1.626, 0.091, 15.886], [1.36, 6.22, 16.106]]}, "structure_after_r2SCAN": {"cell_angstrom": [10.5, 10.5, 30.0], "elements": "O O O O O O O O O Si O O Si Si O Si Si Si O O O O O O O Si O O O O O Si O O O O O O O O O O Si Si Si O Si O O O Si O O O Si Si O O Si Si Si O Si O Si Si O O Si O Si Si O Hf O O Hf Hf Hf O O Hf Hf O O O O Hf O O O O Hf Hf Hf Hf Hf O O O O Hf Hf O O O Hf O Hf O O O Hf Hf O O Hf O O Hf O Hf O O O Hf Hf O O O O O O Hf O O O O O O O O O O O O Ta O O O O Zr O Ta O O Ta O O O O O Zr O Ta O O O Ta O Ta", "tags": "011011101101010001010010001001110010000111001101111111010001000001001111211122121221111211221111112221122222122211212222221212211111221222121111111111111111111111111111111", "positions_angstrom": [[2.528, 2.356, 7.989], [2.318, 7.939, 11.302], [9.617, 0.926, 10.497], [9.384, 2.866, 5.716], [3.533, 10.21, 11.868], [8.544, 6.558, 11.989], [6.776, 7.752, 15.708], [5.701, 1.542, 8.374], [5.095, 1.678, 10.851], [2.41, 8.589, 9.755], [9.777, 0.232, 5.986], [7.914, 8.776, 13.15], [1.121, 2.605, 8.763], [1.098, 9.868, 14.928], [4.651, 5.591, 5.446], [5.046, 5.304, 8.601], [5.757, 1.38, 6.761], [10.025, 9.931, 9.943], [10.267, 6.33, 7.802], [7.487, 2.398, 9.961], [6.161, 8.542, 8.104], [0.676, 4.146, 8.606], [7.872, 5.242, 16.814], [8.3, 8.687, 6.434], [2.06, 7.514, 8.587], [2.782, 2.344, 6.37], [1.072, 5.671, 17.022], [6.246, 7.569, 5.661], [6.214, 5.723, 7.569], [9.283, 8.831, 10.87], [1.186, 9.698, 9.841], [8.047, 8.124, 11.696], [2.756, 3.814, 5.682], [6.211, 10.37, 6.287], [7.839, 1.316, 12.325], [10.495, 1.789, 7.922], [9.468, 9.701, 8.44], [2.093, 6.323, 6.277], [4.251, 1.66, 6.148], [4.021, 8.934, 9.592], [1.338, 2.297, 10.317], [6.64, 8.242, 10.731], [6.706, 8.83, 6.607], [8.045, 3.649, 6.303], [5.995, 4.788, 12.996], [3.062, 2.325, 12.287], [3.29, 5.213, 6.265], [6.64, 5.859, 14.011], [0.589, 2.479, 12.904], [4.933, 6.578, 9.596], [4.186, 1.198, 12.106], [5.41, 3.959, 9.426], [6.099, 3.371, 13.725], [9.089, 3.552, 11.607], [1.117, 7.121, 7.316], [8.584, 2.047, 11.081], [1.428, 1.684, 5.722], [7.371, 4.934, 5.474], [9.78, 4.975, 8.568], [1.657, 2.94, 11.785], [6.162, 5.963, 5.963], [6.855, 2.518, 6.326], [9.676, 9.382, 6.87], [8.59, 4.231, 7.742], [10.389, 1.69, 6.29], [5.495, 8.129, 9.536], [3.717, 4.89, 7.795], [0.492, 8.458, 6.624], [2.769, 9.004, 12.606], [9.032, 5.406, 9.896], [5.892, 2.437, 9.681], [8.4, 5.062, 11.327], [4.404, 9.582, 24.289], [4.344, 4.466, 18.344], [0.992, 0.768, 20.601], [5.517, 6.285, 18.275], [2.655, 3.182, 23.858], [2.656, 8.43, 23.856], [2.476, 2.165, 16.73], [7.907, 7.141, 24.225], [4.293, 3.272, 20.007], [4.404, 5.766, 22.758], [6.155, 8.43, 23.857], [2.172, 3.357, 18.405], [3.436, 7.846, 13.48], [7.969, 3.242, 20.309], [2.677, 0.856, 18.454], [0.908, 0.517, 22.758], [9.798, 8.753, 18.67], [0.906, 3.402, 20.462], [0.903, 4.332, 24.282], [6.154, 9.897, 22.469], [2.606, 2.158, 20.156], [6.171, 2.19, 20.088], [6.081, 7.287, 20.145], [0.913, 9.862, 19.09], [8.071, 4.658, 18.801], [7.754, 5.962, 20.417], [0.906, 7.143, 24.225], [4.406, 1.892, 24.231], [2.656, 4.646, 22.467], [8.001, 9.985, 18.88], [4.413, 10.0, 18.889], [9.657, 9.901, 22.465], [2.657, 1.919, 22.277], [9.658, 7.172, 22.271], [9.655, 3.18, 23.851], [0.906, 9.584, 24.283], [9.68, 2.141, 20.138], [7.902, 4.33, 24.278], [6.152, 1.918, 22.271], [7.906, 1.891, 24.222], [9.635, 7.442, 20.184], [2.753, 7.335, 20.198], [6.155, 7.169, 22.273], [6.253, 3.701, 18.595], [6.153, 3.18, 23.852], [9.654, 4.649, 22.464], [9.661, 1.921, 22.269], [0.904, 5.766, 22.756], [2.658, 7.168, 22.273], [7.905, 0.514, 22.756], [0.917, 6.0, 20.598], [4.405, 4.333, 24.284], [6.15, 0.716, 18.718], [7.904, 5.766, 22.756], [4.405, 0.515, 22.762], [0.923, 8.512, 20.565], [7.874, 8.514, 20.331], [6.904, 0.027, 14.852], [4.469, 6.074, 20.687], [4.3, 0.802, 20.573], [2.658, 9.894, 22.465], [9.656, 8.433, 23.853], [7.938, 0.782, 20.592], [4.405, 7.141, 24.228], [0.905, 1.891, 24.228], [6.153, 4.647, 22.462], [4.461, 8.587, 20.343], [7.906, 9.582, 24.282], [8.37, 2.292, 14.899], [6.192, 8.63, 18.496], [2.699, 5.744, 18.903], [2.596, 8.748, 18.686], [1.833, 5.738, 14.252], [0.935, 3.058, 15.949], [6.877, 1.615, 13.894], [8.165, 9.716, 16.903], [9.998, 10.172, 14.887], [9.796, 3.564, 18.559], [5.072, 1.03, 13.409], [2.786, 6.048, 12.52], [3.818, 6.636, 16.304], [5.352, 7.762, 16.886], [9.255, 7.512, 15.283], [4.071, 3.332, 16.716], [0.868, 4.836, 18.992], [6.834, 4.754, 11.595], [9.75, 0.741, 18.712], [4.477, 9.366, 16.864], [9.367, 4.91, 14.333], [1.49, 9.616, 13.361], [10.128, 3.082, 14.523], [1.775, 4.558, 11.656], [8.317, 9.254, 15.128], [9.749, 5.99, 18.793], [1.37, 8.459, 15.747], [4.481, 5.186, 12.629], [8.135, 6.025, 15.182], [1.96, 0.518, 15.63], [1.996, 6.688, 15.842]]}, "run_times": ["melt and quench of 2 cells with the learned potential PET-MAD, 64 runs (171 atoms): 2,105 to 7,622 s each on 4 vCPUs (AMD EPYC, Intel Xeon).", "r²SCAN relaxation, 127 runs (171 atoms): 131 to 678 s each on 16 vCPUs (AMD EPYC, Intel Xeon).", "HSE06 single point, 4 runs (171 atoms): 549 to 724 s each on 16 vCPUs (AMD EPYC)."]}